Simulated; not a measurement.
{"formula": "V3Si", "space_group": "Pm-3n", "property": "relaxed structure and ground state", "method": {"name": "r²SCAN", "program": "dft", "in_general": "The crystal is relaxed with density functional theory in a plane-wave PAW code, using r²SCAN, a meta-GGA functional, with spin. DFT starts from a learned potential's guess (PET-MAD or PET-OMat) where that lies near the starting structure, and from the starting structure too where the guess goes far. A few collinear magnetic orders are tried wherever a moment survives, and the relaxation keeps the starting symmetry unless such an order lowers it. All this is at 0 K, for perfectly ordered crystals, without zero-point energy, spin–orbit coupling, a Hubbard U or long-range dispersion forces.", "caveats": ["In our tests r²SCAN made most magnetic metals' net moments too large, a few by over half. A weak moment can be several times too large, and even a large one may not be real."]}, "notes": ["In our tests r²SCAN made most magnetic metals' net moments too large, a few by over half. A weak moment can be several times too large, and even a large one may not be real."], "caution": "Some of these results are doubtful; see the notes after them.", "structure": {"cell": {"a": 4.677}, "sites": [["V", "6c", 0.25, 0, 0.5], ["Si", "2a", 0, 0, 0]], "relaxed_in": "r²SCAN", "starting_structure": "a measured one from the Crystallography Open Database", "before_relaxation": {"space_group": "Pm-3n", "cell": {"a": 4.732}, "sites": [["V", "6c", 0.25, 0, 0.5], ["Si", "2a", 0, 0, 0]]}}, "values": {"volume_Å3_per_atom": 12.79, "density_g_per_cm3": 5.87, "formation_energy_eV_per_atom": -0.509, "cohesive_energy_eV_per_atom": 5.18, "band_gap_eV": 0.0, "magnetic_order": "ferromagnetic", "net_spin_moment_μB_per_formula_unit": 0.75, "largest_atomic_spin_moment_μB": 0.18}, "measured": ["Measured at an unlisted temperature: a = 4.732 Å (Kitchingman et al., Journal of Applied Crystallography 12, 473, 1979; COD 2300555). The relaxed volume is 3.5% smaller."], "notes_on_the_results": {"notes": ["Relaxed V₃Si: space group Pm-3n, 8 atoms in the primitive cell, 12.79 Å³ per atom, 5.87 g/cm³", "Neighbours: V has 10 V (2 at 2.34 and 8 at 2.86 Å) and 4 Si at 2.61 Å. Si has 12 V at 2.61 Å [icosahedron].", "Formation energy: −0.509 eV per atom, from bcc V (space group Im-3m) and Si (space group Fd-3m).", "Cohesive energy: 5.18 eV per atom, from free atoms. The elements' own are V 4.67, Si 4.67. The calculated values leave out spin–orbit coupling, which lowers the cohesive energy of this crystal by 0.03 eV per atom, to 5.15. That estimate has only the changes in the elements' own cohesive energies.", "Magnetism: undecided, since the lowest states are too close to rank with confidence. One has no moments, and the results here are for another, which is ferromagnetic, with a net moment of 0.75 μB per formula unit (μ₀M = 0.170 T). The moments within atomic spheres, whose radii are about 0.4 of each atom's shortest bond and so grow with it, are V 0.18 μB. DFT often gives a metal weak moments that the real one lacks, so these may not be real.", "This is the lowest state found from ten collinear starts. On the structure relaxed from parallel spins, rougher runs with fewer k-points give the states these energies in meV per V: parallel, 0; no moments, +3.8. With the full k-points, and relaxed only where that promised a gain, the best other state lies 3.8 meV per V higher.", "Band gap (r²SCAN): none, so it is a metal. The density of states at the Fermi level, averaged over about 0.1 eV, is 1.21 per eV per atom. Its spin polarisation is 32%, in favour of the minority spin."]}, "run_times": {"this_calculation": ["r²SCAN single point, 11 runs (8 atoms): from 4 s (500 k-points, light settings) to 1.9 min (500 k-points, spin-polarised, light settings) on 4 vCPUs (AMD EPYC), summing to 6.0 min.", "r²SCAN single point, 3 runs (16 atoms, spin-polarised, light settings): from 24 s (6×6×6 k-mesh) to 69 s (250 k-points) on 16 vCPUs (AMD EPYC), summing to 2.1 min.", "r²SCAN relaxation (8 atoms, 500 k-points, spin-polarised, 3 steps): 7 s on 16 vCPUs (AMD EPYC).", "r²SCAN single point with band energies, 2 runs (8 atoms, 864 k-points, bands at 85 k-points, spin-polarised): 24 to 29 s each on 4 vCPUs (AMD EPYC).", "Together these used 63 vCPU-minutes."]}}